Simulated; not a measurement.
{"fragment": "HI", "formula": "HI", "covered_by": "I*, 6 in the cell, or 5.4 a nm²", "face": "Mo(321)", "about": "Part of a network of reactions for the thermal atomic layer deposition of Mo on itself. The slab was cut from the crystal at rev-vdW-DF2's lattice (a = 3.149 Å), and is 8.2 Å thick, with its lowest 45% of atoms held. It has narrow (110) terraces, between close-packed steps. In rev-vdW-DF2's tests of this slab with Cl, CO and an adatom, a finer k-mesh than the energies' moved an energy of adsorption by up to 0.02 eV (0.9%), a wider cell (where the site was the same) by 0.010 eV (0.5%), and more held layers by 0.007 eV (0.4%), where the percentages are of those energies' mean size.", "method": "Plane-wave PAW DFT in our DFT code. rev-vdW-DF2 made the structures and vibrations, from starts that learned potentials proposed, and r²SCAN+rVV10, optB88-vdW and RPBE are single points on those structures. optB88-vdW is close kin to rev-vdW-DF2, so their agreement shows little. RPBE has no dispersion, so it binds large fragments too weakly, to the slab and to each other. A star marks what is adsorbed. Energies are electronic, with no zero-point energy unless they say so. PET-MAD ran with D3 dispersion. The slab is Mo66, with its lowest 30 atoms held, in a cell of 1.11 nm² by 27.5 Å, with a dipole correction. Its k-mesh is 2×2 shifted for structures and 3×3 for energies, which are extrapolated from a Gaussian smearing of 0.2 eV. Each energy had a search for lower electronic states. rev-vdW-DF2's also tested for a magnet, and the other methods have spin only where it found one. In a bond or a structure the slab's atoms are marked (s) and the layer's (l), and z is from the slab's highest atom under the layer alone. Atoms count as bonded within 1.22 times the sum of their covalent radii plus 0.1 Å, and hollows of different stacking aren't told apart. Wavenumbers are with the slab held still, so by the reduced mass the stretch of a bond to one of its atoms is too low, by up to about half where that atom is much the lighter. The layer is held still too, so the stretch of a heavy atom's bond to one of its light atoms can be several times too low. The layer's copies are spectators, and whatever the equation names is added to them. Every structure has that same count, which stay whole on the slab but are arranged anew, and its energy is taken against the layer alone, as its own search arranged it, which needn't be the lowest way. What is added can squeeze the spectators into the rest of a small cell, which can cost more than on a wide face at this coverage. Only a metal atom that is added, bare or in a complex, may bond to spectators, and not if one of its ligands is their like. Any other bond to one counts as another species, and so as another step. Whether such a layer would form, or last at a process's temperature, isn't tested here.", "the_layer_alone_in_rev-vdW-DF2": {"copies_by_their_bonds": {"I to 3 Mo": 3, "I to 2 Mo": 3}}, "known_errors": ["Against 9 binding energies of H, O and small molecules on Ru, Rh and Ir, derived from measurements, the mean absolute error was 0.33 eV (29% of the mean size) in rev-vdW-DF2, 0.49 (43%) in r²SCAN+rVV10, 0.33 (29%) in optB88-vdW and 0.29 (25%) in RPBE. In rev-vdW-DF2, all of them were too strong. RPBE's error is mostly that of NH₃ and two alkanes, which it binds too weakly or not at all. In rev-vdW-DF2, 7 differences between them of over 0.2 eV (0.61 on average) were 25% off, and 100% had the right sign. So rev-vdW-DF2 missed our pass mark (0.2 eV and 25%, with differences under 50% off and 85% right in sign). Trends between faces are barely tested. No measured case had a halogen, a precursor or a large ligand, or was on Mo or a compound.", "That check is of clean faces. Among spectators only two values were checked, water's binding among O on Ru and CO's barrier to burning among O on Rh (with 0.44 of a layer, against the measured 0.5), and the mean absolute error was 0.18 eV (20% of the mean size) in rev-vdW-DF2, 0.33 (37%) in r²SCAN+rVV10, 0.18 (21%) in optB88-vdW and 0.27 (30%) in RPBE. These are too few for a pass.", "A lower arrangement may exist. A fragment that is no step's reactant has seldom had such a start.", "Of 161 random states and tops on covered faces, a search twice as long from another seed found one lower by over 0.1 eV for 29 (18%), by 1.12 eV at most, and only a higher one for 25. It found one for 1 of the 2 that had none.", "In 14 random cases with no spin in the narrower cells, VASP's r²SCAN+rVV10 gave the saddles' heights over their two ends within 0.008 eV of this program's on average (1.0% of their mean size), and 0.04 eV at worst."], "search": "The learned potential PET-MAD relaxed 68 starts, and then 32 changes to the lowest. Some were set aside, as it broke up (15 starts); it bonded to a spectator (1 start). Another learned potential relaxed the lowest again. DFT relaxed 5 of the proposed structures.", "reaction": "HI(g) → HI*", "its_energy_eV": {"covered": {"rev-vdW-DF2": -0.26, "r²SCAN+rVV10": -0.3, "optB88-vdW": -0.32, "RPBE": 0.16, "range": "0.48 eV, 185% of their mean size (0.06 eV without RPBE)", "signs": "differ, but only by RPBE's"}, "clean": {"rev-vdW-DF2": -0.97, "r²SCAN+rVV10": -1.07, "optB88-vdW": -0.96, "RPBE": -0.42}}, "rise_from_the_clean_face_eV": {"rev-vdW-DF2": 0.71, "r²SCAN+rVV10": 0.77, "optB88-vdW": 0.64, "RPBE": 0.58, "range": "0.19 eV, 28% of their mean size (0.13 eV without RPBE)", "signs": "agree"}, "in_rev-vdW-DF2": {"bonded": "it lies clear of the slab", "bonded_on_the_clean_face": "I to 2 Mo", "bonds_to_the_slab_Å": "none, and the nearest contact is 3.66 Å", "own_bonds_Å": {"I1–H2": 1.64}, "bader_charge_e": -0.02, "bader_charges_e": {"I1": 0.03, "H2": -0.05}, "work_function_eV": {"the_layer_alone": 4.39, "with_it": 4.44}, "wavenumbers_cm-1": "17 22 29 130 195 2105", "to_the_nearest_spectators_Å": ["I1–I(l) 4.09", "I1–I(l) 4.23", "I1–I(l) 4.47"], "structure_Å": "I1 0.00 0.00 4.34; H2 0.44 0.21 2.77; I(l) -2.44 0.81 1.16; I(l) 3.72 0.49 2.38; I(l) -2.33 -3.28 2.39"}, "notes": ["HI* is bound differently on the clean face (I to 2 Mo), so the two faces' values are of unlike states."], "run_times": ["a search for a fragment's layers with the learned potential PET-MAD (78 atoms): 1,413 s on 16 vCPUs (AMD EPYC).", "anneals by molecular dynamics, and relaxations with a learned potential, and not DFT (72 atoms): 88 s on one shared H100.", "relaxations with a learned potential, and not DFT, 2 runs (72 to 74 atoms): 1 to 2 s each on one shared H100.", "rev-vdW-DF2 relaxation of a slab in our DFT code, 9 runs (72 to 74 atoms): 96 to 301 s each on 16 vCPUs (AMD EPYC, Intel Xeon).", "rev-vdW-DF2 single point on a slab in our DFT code, with a search for lower electronic states, 4 runs (72 to 74 atoms): 46 to 505 s each on 16 vCPUs (AMD EPYC, Intel Xeon).", "a search for a fragment's poses with the learned potential PET-MAD (68 atoms): 79 s on 16 vCPUs (AMD EPYC).", "a search for a fragment's poses among spectators with the learned potential PET-MAD (74 atoms): 175 s on 16 vCPUs (Intel Xeon).", "r²SCAN+rVV10 single point on a slab in our DFT code, with a search for lower electronic states, 2 runs (72 to 74 atoms): 232 to 286 s each on 16 vCPUs (Intel Xeon).", "optB88-vdW single point on a slab in our DFT code, with a search for lower electronic states, 2 runs (72 to 74 atoms): 69 to 83 s each on 16 vCPUs (AMD EPYC, Intel Xeon).", "RPBE single point on a slab in our DFT code, with a search for lower electronic states, 2 runs (72 to 74 atoms): 72 to 187 s each on 16 vCPUs (AMD EPYC, Intel Xeon).", "rev-vdW-DF2 force constants of an adsorbate by finite differences in our DFT code (74 atoms): 424 s on 16 vCPUs (Intel Xeon)."]}